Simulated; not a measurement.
{"formula": "Ag4Ga3", "space_group": "R-3", "property": "orbital make-up of the electronic states", "method": {"name": "r²SCAN, with Löwdin's projections of the states", "program": "our DFT code", "known_error": "In our tests on 61 crystals, our DFT code and VASP agreed within 0.05 eV on a centre and 1 point on a share nine times in ten, but another choice of orbitals often changes a share by 10 to 60% of itself, and typically moves a centre by 0.1 eV, or by 0.3 for an early metal's d and 0.7 for a metal's p."}, "notes": ["Our DFT code projects the states on free atoms' orbitals, made orthogonal by Löwdin's method, and our own script averages over energy, so counts and shares are approximate.", "A shell's centre is the mean energy of the middle 80% of its filled states, over all its element's atoms, and its marks are the means around their 10% and 90% points. Its count includes its share of the bonds, so a formally empty shell has one too.", "Energies are from the Fermi level, and states are counted down to −12 eV, or −17 for Ga 4s and Ga 4p. A shell may have gaps between its marks, so its centre is a mean and needn't be a level. Weight in a distant band can pull a mark far out, and the centre too.", "Densities of states are of both spins, and are converged to about 5%, except beside narrow peaks and in dips. Those at the Fermi level are averaged over about 0.1 eV, so beside a steep edge they take in its tail.", "The rest of the states lies in shells that aren't named, such as most elements' outer s, or in no orbital, as between the atoms. Most metals' empty p shells aren't projected on, so their neighbours' counts and shares take in part of that weight."], "caution": "The crystal's structure or ground state is in some doubt; see the notes after the results.", "values": {"filled_shells": {"Ag 4d": {"electrons_per_atom": 9.8, "centre_eV": -5.45, "lower_mark_eV": -6.6, "upper_mark_eV": -4.2}, "Ga 4s": {"electrons_per_atom": 1.4, "centre_eV": -6.3, "lower_mark_eV": -9.4, "upper_mark_eV": -1.3}, "Ga 4p": {"electrons_per_atom": 2.3, "centre_eV": -3.71, "lower_mark_eV": -7.7, "upper_mark_eV": -0.7}}, "states_at_the_fermi_level_per_eV_per_atom": 0.28, "mean_states_per_eV_per_atom_in_ranges_from_the_fermi_level": {"−1.5 to 0 eV": 0.29, "−0.3 to 0 eV": 0.27, "0 to 0.3 eV": 0.31, "0 to 1.5 eV": 0.31}, "shares_at_the_fermi_level_percent": {"Ga 4p": 58, "Ga 4s": 15, "Ag 4d": 12, "the rest": 16}, "states_at_the_fermi_level_per_eV_per_atom_of_its_element": {"Ag 4d": 0.058, "Ga 4s": 0.097, "Ga 4p": 0.38}}, "structure": {"cell": {"a": 11.964, "c": 5.862}, "sites": [["Ag", "3a", 0, 0, 0], ["Ag", "3b", 0, 0, 0.5], ["Ag", "18f", 0.0352, 0.2408, 0.3109], ["Ga", "18f", 0.04, 0.228, 0.808]], "relaxed_in": "r²SCAN", "starting_structure": "a calculated one from the Alexandria database"}, "ground_state": {"method": "r²SCAN", "program": "our DFT code", "energy_above_hull_meV_per_atom": 76, "magnetic_order": "none"}, "notes_on_the_results": {"notes": ["Within 1.5 eV of the Fermi level the density of states, per eV and atom and averaged over about 0.1 eV, is highest (0.34) at +0.95 eV. Within 1.5 eV of the Fermi level it is lowest (0.25) at −0.40 eV.", "The remaining notes are on the crystal's structure and ground state.", "The crystal's relaxation moved far from the starting structure."]}, "run_times": {"this_property": ["Our DFT code, r²SCAN single point with density of states (14 atoms, 7×7×7 k-mesh, 13×13×13 k-mesh for the density of states): 32 s on 16 vCPUs (AMD EPYC)."]}}